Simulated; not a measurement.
{"formula": "HfS2", "space_group": "P-3m1", "property": "point defect", "of": {"defect": "Ta on Hf's site"}, "method": {"name": "HSE06 supercell at one k-point, with the atoms held where r²SCAN+rVV10 left them after a search in PBEsol, and corrected for its size", "program": "VASP 6.6.1, with our DFT code for the band gap and the permittivities, and pydefect 0.10.1 for the correction", "known_error": "Twenty donors' levels were 0.13 eV from measured ones on average, but the eight deeper than 0.1 eV were 0.3 off and the worst 1.2."}, "notes": ["Charges from +1 to −3 were calculated, in a supercell of 54 atoms whose images lie 10.9 Å apart. There, at one mean-value k-point, away from Γ, VASP relaxed 17 defect structures with PBEsol, and then, with r²SCAN+rVV10, the best at each charge that the defect held. A relaxation stops, often at its first step in the second functional, once it is predicted to gain under 4 meV more in the first or 8 meV in the second, and that gain is counted. One that runs out of steps may have up to 50 meV left. The size correction (after Kumagai and Oba) uses a static permittivity of 5 to 36 by axis.", "VASP then ran HSE06 on four of the defect's structures and on the perfect cell, with the atoms held. Those are the states that were stable in r²SCAN or might become so, and the hybrid hasn't tested any other charge. The valence-band top is the perfect cell's highest level, moved by r²SCAN's step from its k-point to the true top, and the gap of 1.9 eV is HSE06's by our DFT code. These values leave out spin–orbit coupling, which hardly changes the ground state's gap.", "Where Ta has a partly filled d or f shell, its levels are less sure, since its structures and spins are r²SCAN's, and a hybrid too can misplace such a shell.", "Only the nearest neighbours are listed, so longer bonds may be left out.", "The remaining notes are on the crystal's structure and ground state.", "A crystal with this formula and space group has been made, but this one began from another, predicted structure, and needn't have the same arrangement of atoms.", "The gap in r²SCAN+rVV10 is typically 20 to 30% too narrow, by our tests."], "caution": "The crystal's structure or ground state is in some doubt; see the notes after the results.", "values": {"host_band_gap_eV": 1.86, "stable_charges": [1, 0], "further_charges_may_be_stable": true, "transition_levels": [{"charges": "+1/0", "above_valence_band_eV": 1.3, "below_conduction_band_eV": 0.56}]}, "structure": {"cell": {"a": 3.63, "c": 5.88}, "sites": [["Hf", "1a", 0, 0, 0], ["S", "2d", "1/3", "2/3", 0.2446]], "relaxed_in": "r²SCAN+rVV10", "starting_structure": "a guess, made by putting other elements into another crystal's structure, and relaxing or resizing it with learned potentials"}, "ground_state": {"method": "r²SCAN+rVV10", "program": "our DFT code", "energy_above_hull_meV_per_atom": 0, "magnetic_order": "none"}, "notes_on_the_results": {"notes": ["As the Fermi level rises through the gap, the defect's charge goes from +1 to 0. (+1/0) lies 1.30 eV above the valence-band top and 0.56 eV below the conduction-band bottom. No negative state was found to be stable in the gap (but no starting structure put a second electron into the first one's distortion).", "Counting from the valence-band top, the study from r²SCAN+rVV10's energies, in the same gap, has (+1/0) at 1.19 eV. That study's energy at a charge of 0 isn't plain r²SCAN's, whose self-interaction tends to spread a carrier. The trapped electron's energy is taken from its orbital, as calculated in the same structure without that carrier.", "At a charge of +1, it has 6 S at 2.46 Å, where Hf had 6 S at 2.54 Å. At a charge of 0, with one unpaired electron and 69% of the atoms' spin on one Ta, it has 6 S at 2.46 to 2.50 Å, where Hf had 6 S at 2.54 Å.", "With self-interaction taken out, the study in r²SCAN traps an electron 0.67 eV from the conduction-band bottom, at a charge of 0. Methods can differ by half an eV or more on such a carrier, even on one structure.", "The remaining notes are on the crystal's structure and ground state.", "The crystal's relaxation began in space group P-3m1 with 9 atoms in the primitive cell, and ended within 0.03 Å of a smaller cell in that group.", "Only estimates put some other structures of this formula higher, so one may still be lower. They rest on stored DFT results in our DFT code's r²SCAN, shifted by a fit to the scale of our DFT code's r²SCAN+rVV10. Only the shift depends on structures that a learned potential relaxed."]}, "run_times": {"this_property": ["Our DFT code, r²SCAN single point, 2 runs (3 atoms): 4 s (196 k-points) and 5 s (700 k-points) on 4 vCPUs (AMD EPYC).", "Our DFT code, r²SCAN single point with band energies, 3 runs (3 atoms): from 6 s (196 k-points, bands at 119 k-points) to 6 s (320 k-points, bands at 4 k-points) on 4 vCPUs (AMD EPYC), summing to 18 s.", "Our DFT code, HSE06 single point with band energies (3 atoms, 288 k-points, bands at 4 k-points): 49 s on 16 vCPUs (Intel Xeon).", "Our DFT code, r²SCAN DFPT Γ-point phonons, permittivity and Born charges with their ground state (3 atoms, 288 k-points, further k-points of its own for the field's response): 27 s on 4 vCPUs (AMD EPYC).", "pydefect, finite-size charge corrections, 24 runs: 2 to 3 s each on 4 vCPUs, summing to 61 s.", "Its runs, timed or not, include those on the perfect crystal, and the semilocal search for the defect's structures."]}}